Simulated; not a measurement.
{"formula": "Cu9Au2Zn", "space_group": "P4/mmm", "property": "Mössbauer parameters", "of": {"nucleus": "197Au"}, "method": {"name": "r²SCAN", "program": "dft", "known_error": "Those of linear gold(I) were 11 to 38% too small, and those of square-planar gold(III) up to 1.9 mm/s off, most of all where the measured one is near zero."}, "notes": ["Spin–orbit coupling is left out, which can move the gradients at and beside Au. In our tests it moved some heavy elements' by next to nothing, and Bi's in Bi₂Se₃ by over half.", "The line was fitted to shifts from −1.47 to +2.45 mm/s, so one outside that range may be further off."], "values": {"sites": {"Au": {"isomer_shift_mm_per_s": null, "quadrupole_splitting_mm_per_s": -0.02, "Vzz_1e21_V_per_m2": -0.148, "asymmetry": 0, "Vzz_axis": "along c"}}}, "structure": {"cell": {"a": 3.703, "c": 11.09}, "sites": [["Cu", "1a", 0, 0, 0], ["Cu", "2e", 0, 0.5, 0.5], ["Cu", "2g", 0, 0, 0.3282], ["Cu", "4i", 0, 0.5, 0.1582], ["Au", "2h", 0.5, 0.5, 0.33], ["Zn", "1c", 0.5, 0.5, 0]], "relaxed_in": "r²SCAN", "starting_structure": "a calculated one from the Alexandria database"}, "ground_state": {"method": "r²SCAN", "program": "dft", "energy_above_hull_meV_per_atom": 9, "magnetic_order": "none"}, "notes_on_the_results": {"notes": ["The parameters are for atoms at rest. Velocities are for the γ ray of 77.3 keV. The splitting has the sign of eQVzz, for the ground level's tabulated quadrupole moment Q of +547 mb (Stone, IAEA, INDC(NDS)-0833, 2021).", "At Au the isomer shift comes out as +2.87 mm/s.", "By Löwdin's projections in the DFT code, Au's d orbitals hold 9.74 electrons, and dxy + dx²−y² − (dxz + dyz)/2 − dz² is 0.00, with z along the axis of Vzz. These counts move charge from anions to cations, so they compare only between sites with like neighbours, and to about 0.03 electron. A positive imbalance makes Vzz more positive, but uneven p orbitals, which aren't counted, often outweigh it.", "The isomer shift is against a source in Pt, from the density at the nucleus by a straight line that is fitted to the measured shifts of 12 sites. It misses those by nearly a fifth of their range, so the shift isn't given as a value."]}, "run_times": {"this_property": ["r²SCAN single point with electric field gradients (12 atoms, 1,152 k-points): 76 s on 4 vCPUs (Intel Xeon).", "r²SCAN single point with electric field gradients on a coarser k-mesh as a check (12 atoms, 588 k-points): 21 s on 4 vCPUs (Intel Xeon).", "r²SCAN single point (12 atoms, 588 k-points): 54 s on 4 vCPUs (AMD EPYC).", "Together these used 10 vCPU-minutes."]}}